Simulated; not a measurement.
{"formula": "CaBiO2(NO3)", "space_group": "Imm2", "property": "spin–orbit splittings at the band edges", "method": {"name": "r²SCAN with spin–orbit coupling", "program": "dft", "known_error": "In our tests on 11 semiconductors with no atom heavier than tellurium, r²SCAN's split-off energies were typically 5% under the measured ones (in Carrier and Wei, arXiv:cond-mat/0403409), while its gaps are usually too narrow, and its spin splittings have had only one test against measurement (Sakano et al., arXiv:1205.3005)."}, "notes": ["The bands, and so the gap, were made self-consistent with spin–orbit coupling, with no atom moved.", "Coordinates of k are in the reciprocal axes of the conventional cell.", "The remaining notes are on the crystal's structure and ground state.", "Without spin–orbit coupling, a wide gap in r²SCAN+rVV10 of an oxide of Bi is typically within about 10% of the measured edge of absorption.", "With spin–orbit coupling a gap in r²SCAN+rVV10 is usually too narrow, so it needn't be nearer the real one than the gap without."], "values": {"r²SCAN_gap_without_the_coupling_eV": 2.8, "r²SCAN_gap_with_the_coupling_eV": 2.64, "valence_top_at": "near k = (0, 0.33, 0)", "conduction_bottom_at": "near k = (0.2, 0, 0.99)", "valence_spin_splitting_meV": 68, "conduction_spin_splitting_meV": 310}, "structure": {"cell": {"a": 3.641, "b": 4.434, "c": 14.381}, "sites": [["Ca", "2a", 0, 0, 0], ["Bi", "2a", 0, 0, 0.3545], ["N", "2a", 0, 0, 0.6715], ["O", "2a", 0, 0, 0.5828], ["O", "2b", 0, 0.5, 0.4095], ["O", "2b", 0, 0.5, 0.9381], ["O", "4d", 0, 0.2426, 0.7134]], "relaxed_in": "r²SCAN+rVV10", "starting_structure": "a calculated one from the Alexandria database"}, "ground_state": {"method": "r²SCAN+rVV10", "program": "dft", "energy_above_hull_meV_per_atom": 119, "magnetic_order": "none"}, "notes_on_the_results": {"notes": ["Without the coupling, neither edge is a threefold level that lies clear of the other bands, so no split-off energy is given.", "Spins at the valence edge: the band's two branches lie 68 meV apart, with their spins along [1 0 0]. The edge is a valley away from the k-points at which time reversal makes them meet, so it has no linear coefficient. Of such points the band comes nearest to the edge at the zone-boundary point k = (0.5, 0, 0.5), 41 meV lower, near which its branches part by 2αk, with α of 0.11 eV Å along [1 0 1], under 0.05 along [0 1 0], and next to nothing at right angles to both.", "Spins at the conduction edge: the band's two branches lie 313 meV apart, with their spins along [0 1 0]. The edge is a valley away from the k-points at which time reversal makes them meet, so it has no linear coefficient."]}, "run_times": {"this_property": ["r²SCAN single point, 2 runs (8 atoms): 6 s (80 k-points) and 12 s (336 k-points) on 4 vCPUs (AMD EPYC).", "r²SCAN single point with band energies, 3 runs (8 atoms, 80 k-points): from 7 s (bands at 22 k-points) to 18 s (bands at 108 k-points) on 4 vCPUs (AMD EPYC), summing to 35 s.", "r²SCAN+SOC single point with band energies (8 atoms, 80 k-points, with a search for the band edges over many further k-points): 11 s on 16 vCPUs (AMD EPYC).", "Together these used 6.5 vCPU-minutes."]}}